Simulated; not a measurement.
{"formula": "RbPaCl6", "space_group": "R-3m", "property": "electric field gradients and quadrupole couplings", "method": {"name": "r²SCAN+rVV10", "program": "dft", "known_error": "In our tests on 74 crystals, 83 quadrupole couplings of various elements lay typically 10% from the measured ones, and within 25% four times in five, though small ones can be far off."}, "notes": ["The gradients are for atoms at rest. Vzz is the tensor's principal value of largest size. A coupling is the size of eQVzz/h, for the isotope's tabulated quadrupole moment Q (Stone, IAEA, INDC(NDS)-0833, 2021). The gradients are calculated with harder PAW data than usual, which can change the gradients at elements other than Pa by about a tenth.", "Spin–orbit coupling is left out, which can move the gradients at and beside Pa. In our tests it moved some heavy elements' by next to nothing, and Bi's in Bi₂Se₃ by over half.", "The remaining notes are on the crystal's structure and ground state.", "Few compounds of Pa have been made, so a missing competing phase is likelier than usual.", "Where empty 5f levels set the gap, that in r²SCAN+rVV10 can be far narrower than a hybrid functional's, and we haven't tested it against measurement.", "With spin–orbit coupling a gap in r²SCAN+rVV10 is usually too narrow, so it needn't be nearer the real one than the gap without."], "caution": "The crystal's structure or ground state is in some doubt; see the notes after the results.", "structure": {"cell": {"a": 9.724, "c": 9.093}, "sites": [["Rb", "3a", 0, 0, 0], ["Pa", "3b", 0, 0, 0.5], ["Cl", "18h", 0.1221, 0.8779, 0.6655]], "relaxed_in": "r²SCAN+rVV10", "starting_structure": "a calculated one from the Alexandria database"}, "values": {"sites": {"Rb": {"Vzz_1e21_V_per_m2": 0.69, "asymmetry": 0.01, "isotope": "87Rb", "quadrupole_coupling_size_MHz": 2.24, "highest_NQR_line_MHz": 1.12}, "Pa": {"Vzz_1e21_V_per_m2": -2.56, "asymmetry": 0.0, "Vzz_axis": "along c"}, "Cl": {"Vzz_1e21_V_per_m2": 3.92, "asymmetry": 0.57, "isotope": "35Cl", "quadrupole_coupling_size_MHz": 7.75, "highest_NQR_line_MHz": 4.08}}}, "ground_state": {"method": "r²SCAN+rVV10", "program": "dft", "energy_above_hull_meV_per_atom": 14, "magnetic_order": "none"}, "notes_on_the_results": {"notes": ["The remaining notes are on the crystal's structure and ground state.", "The crystal's relaxation began in space group C2/m with 8 atoms in the primitive cell, and ended within 0.03 Å of the higher symmetry of space group R-3m.", "The crystal's strongest bonds, judged by their lengths, formed layers before its relaxation, and now form a three-dimensional network.", "The crystal lies 14 meV per atom above another structure of this formula, one from our own calculations in space group R-3."]}, "run_times": {"this_property": ["r²SCAN+rVV10 single point with electric field gradients (8 atoms, 160 k-points, 800 eV cutoff): 3.4 min on 4 vCPUs (Intel Xeon)."]}}